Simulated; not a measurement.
{"material": "amorphous Ni₇₁P₂₃Si₆", "nominal_atomic_percent": {"Ni": 71.0, "P": 23.0, "Si": 6.0}, "how_its_cells_were_made": "The learned potential PET-MAD-S 1.6 cooled 6 melts of about 100 atoms (starting temperature 1500 to 1800 K) at 17 to 20 K/ps, with its pressure corrected to DFT's, to 45% of their starting temperature, and then to 300 K in a few ps. VASP, in r²SCAN at one k-point, with collinear spin from a ferromagnetic start, then relaxed each glass's atoms and volume at 0 K. So fast a quench leaves more disorder than a real glass has, and the composition may really crystallise or unmix.", "cell": "Number 6 of 6. One cell's values scatter about the glass's.", "atoms_in_the_cell": {"Ni": 73, "P": 24, "Si": 6}, "structure": {"method": "A learned potential's quench, relaxed in r²SCAN by VASP.", "cubic_cell_side_angstrom": 10.424, "positions_angstrom": {"Ni": [[8.41, 8.66, 0.89], [2.48, 4.51, 3.4], [10.41, 2.92, 7.57], [0.39, 5.14, 1.72], [7.15, 5.04, 8.16], [6.12, 6.07, 1.74], [10.06, 1.67, 9.67], [5.55, 9.82, 4.47], [3.51, 7.03, 8.34], [8.01, 2.23, 0.53], [9.53, 8.04, 6.51], [4.25, 7.07, 0.23], [5.78, 10.33, 2.01], [10.38, 3.0, 5.04], [2.03, 4.01, 5.89], [6.45, 4.1, 10.32], [9.79, 5.44, 4.21], [1.58, 5.49, 7.84], [5.47, 2.23, 1.18], [9.62, 0.82, 3.71], [8.34, 9.44, 4.67], [1.62, 0.38, 0.21], [7.56, 4.37, 4.14], [4.32, 3.0, 9.57], [3.35, 0.81, 8.73], [4.45, 8.11, 2.51], [3.1, 10.21, 2.19], [10.26, 10.12, 7.84], [2.56, 6.38, 1.75], [7.19, 1.86, 2.86], [5.78, 8.13, 8.87], [8.0, 1.43, 8.4], [4.22, 4.62, 1.04], [3.43, 2.32, 2.61], [3.8, 0.19, 6.22], [4.11, 8.16, 6.14], [1.07, 6.54, 5.71], [2.24, 3.12, 0.65], [3.07, 6.95, 4.26], [6.35, 1.96, 5.36], [1.26, 6.84, 9.94], [6.95, 8.28, 2.96], [7.78, 9.44, 7.89], [5.53, 6.36, 6.92], [8.17, 5.92, 6.03], [7.45, 6.64, 10.11], [6.81, 8.12, 5.95], [9.52, 5.69, 8.19], [5.65, 0.46, 7.94], [0.48, 4.26, 9.71], [8.47, 6.35, 2.27], [1.68, 8.96, 6.26], [8.81, 1.01, 6.16], [9.25, 3.34, 2.68], [6.03, 2.97, 7.63], [6.8, 10.3, 10.15], [6.12, 6.36, 4.3], [9.61, 0.41, 1.28], [0.39, 7.75, 1.71], [1.36, 1.25, 6.25], [9.52, 8.06, 9.12], [8.77, 4.6, 0.48], [1.68, 0.03, 4.2], [4.36, 4.84, 5.1], [8.27, 3.48, 6.53], [4.02, 4.56, 7.64], [1.09, 1.67, 2.37], [4.23, 9.61, 10.41], [5.39, 3.77, 3.17], [3.86, 2.4, 5.06], [2.06, 9.06, 8.9], [0.03, 8.21, 4.1], [2.26, 3.06, 8.32]], "P": [[8.94, 10.15, 9.7], [9.61, 6.58, 0.33], [7.22, 4.09, 1.95], [4.35, 5.78, 2.94], [6.34, 4.54, 6.01], [1.11, 6.41, 3.39], [3.45, 9.18, 4.3], [3.58, 1.33, 0.56], [4.08, 9.24, 8.03], [1.87, 2.45, 4.24], [10.28, 4.77, 6.32], [6.86, 10.34, 6.17], [0.05, 2.95, 0.97], [6.27, 1.94, 9.61], [5.16, 1.42, 3.54], [4.02, 2.28, 7.21], [0.81, 9.81, 2.3], [8.38, 2.41, 4.57], [0.84, 7.59, 7.83], [10.34, 10.01, 5.53], [7.95, 10.18, 2.57], [8.33, 7.25, 4.32], [1.27, 1.15, 8.44], [3.16, 6.13, 6.33]], "Si": [[2.74, 5.02, 9.8], [7.69, 7.22, 7.87], [6.09, 8.29, 0.79], [5.27, 5.68, 9.27], [2.42, 8.46, 0.78], [8.66, 3.53, 8.91]]}}, "density": {"method": "The volume that VASP's r²SCAN gave after the learned potential's quench.", "known_error": "Against 31 measured amorphous metals it was 3% high on average, and its root-mean-square error in a change was 9%.", "g_per_cm3": 7.62}}